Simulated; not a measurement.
{"formula": "LiSr2ReN4", "space_group": "P2_1/m", "property": "Bader charges", "method": {"name": "r²SCAN, with Bader's analysis of the density", "program": "our DFT code", "known_error": "In our tests on over 100 crystals, our DFT code's and VASP's mean charges of an element differed by 0.01 e in the median, and by about 0.3 e at most, in perchlorates, where our DFT code's match a calculation with all the electrons."}, "notes": ["Sites are numbered by element in the order of the structure's list, and are given only where an element's atoms differ by 0.05 e or more.", "A Bader charge is not an oxidation state: in a salt it's usually smaller, and in an alloy it also counts how the atoms share the space.", "Our own script averages the atoms' charges, and gives any maximum of the density on a bond between two like atoms of a non-metal or metalloid to those atoms.", "The values leave out spin–orbit coupling.", "The remaining notes are on the crystal's structure and ground state.", "The gap in r²SCAN is typically 20 to 30% too narrow, by our tests."], "values": {"mean_charges_e": {"Li": 0.88, "Sr": 1.52, "Re": 2.17, "N": -1.53}, "charges_of_unlike_sites_e": {"N1": -1.49, "N2": -1.57, "N3": -1.52}, "mean_basin_volumes_Å3": {"Li": 3.3, "Sr": 17.0, "Re": 12.3, "N": 17.4}}, "structure": {"cell": {"a": 6.167, "b": 5.852, "c": 6.888, "beta": 106.51}, "sites": [["Li", "2e", 0.1904, 0.25, 0.3106], ["Sr", "2e", 0.7175, 0.25, 0.4311], ["Sr", "2e", 0.7614, 0.25, 0.9432], ["Re", "2e", 0.2168, 0.25, 0.798], ["N", "2e", 0.3817, 0.25, 0.0625], ["N", "2e", 0.3994, 0.25, 0.6283], ["N", "4f", 0.0302, 0.0054, 0.7482]], "relaxed_in": "r²SCAN", "starting_structure": "a calculated one from the Materials Project"}, "ground_state": {"method": "r²SCAN", "program": "our DFT code", "energy_above_hull_meV_per_atom": 0, "magnetic_order": "none"}, "run_times": {"this_property": ["Our DFT code, r²SCAN single point with Bader charges (16 atoms, 160 k-points): 8 s on 16 vCPUs (AMD EPYC)."]}}